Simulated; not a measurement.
{"formula": "C12H8Cl2CuN4", "space_group": "P2_1/c", "property": "band gap", "method": {"name": "HSE06, without phonons or spin–orbit coupling", "program": "dft", "known_error": "In our tests on 44 magnetic insulators of 3d metals, HSE06 missed the measured gap, mostly an edge of absorption, by 0.7 eV on average, and was usually too wide."}, "notes": ["Whether the gap is direct is judged in the zone of the magnetic cell, which is twice as large as the crystal's primitive cell and folds its bands.", "Excitations within a partly filled d shell can absorb light far below this gap.", "The remaining notes are on the crystal's structure and ground state.", "r²SCAN+rVV10 can choose the wrong magnetic order, or give one to a crystal that really has none."], "values": {"band_gap_eV": 3.41, "gap_type": "direct", "least_direct_gap_eV": 3.41, "sizes_of_the_largest_moments_within_atomic_spheres_μB": {"Cu": 0.69}}, "structure": {"cell": {"a": 3.659, "b": 13.308, "c": 12.729, "beta": 96.04}, "sites": [["Cu", "2a", 0, 0, 0], ["C", "4e", 0.0265, 0.163, 0.3693], ["C", "4e", 0.1125, 0.7406, 0.1956], ["C", "4e", 0.1233, 0.6624, 0.6562], ["C", "4e", 0.1144, 0.2149, 0.0098], ["C", "4e", 0.1438, 0.1863, 0.4746], ["C", "4e", 0.3007, 0.114, 0.5484], ["N", "4e", 0.012, 0.6412, 0.5548], ["N", "4e", 0.4391, 0.0589, 0.6105], ["H", "4e", 0.0441, 0.087, 0.3396], ["H", "4e", 0.2119, 0.7254, 0.2771], ["H", "4e", 0.2006, 0.1939, 0.0907], ["H", "4e", 0.2229, 0.5996, 0.7053], ["Cl", "4e", 0.3453, 0.545, 0.3677]], "relaxed_in": "r²SCAN+rVV10", "starting_structure": "a measured one from the Crystallography Open Database"}, "ground_state": {"method": "r²SCAN+rVV10", "program": "dft", "energy_above_hull_meV_per_atom": 309, "band_gap_eV": 1.54, "magnetic_order": "antiferromagnetic"}, "notes_on_the_results": {"notes": ["The remaining notes are on the crystal's structure and ground state.", "Its volume ends 6% smaller than in the measured structure from which it began. The calculation leaves out thermal and zero-point expansion."]}, "run_times": {"this_property": ["HSE06 single point with band energies (108 atoms, 4 k-points, bands at 6 k-points, spin-polarised): 3.1 min on 32 vCPUs (Intel Xeon)."]}}